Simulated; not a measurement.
{"formula": "GdHTe", "space_group": "P-6m2", "property": "refractive index and optical absorption", "method": {"name": "r²SCAN by independent particles, moved to HSE06's gap, without excitons, local fields, phonons or spin–orbit coupling", "program": "dft", "known_error": "We have no test on magnets, and in our tests on 54 other crystals with direct gaps over 1.2 eV, it missed the refractive index measured below the gap by 3% on average."}, "notes": ["In a magnet one shift for all transitions is crude, and those within an ion's own shell, which colour many such crystals, are missing. If p, d or f levels of Te form a band edge, spin–orbit coupling mixes them, which can brighten a weak or forbidden transition, though not one that parity forbids, and can shrink the spread between polarisations. r²SCAN misplaces the f levels of Gd, so the transitions from or to them are unreliable.", "Spin–orbit coupling, which is left out, narrows the band gap by an estimated 0.11 eV, and may move the onsets by as much.", "The onsets share the error of HSE06's gap. In our tests on 150 semiconductors to which it gave 1 to 4 eV, HSE06 missed the measured gap by 0.3 eV on average, and was up to about 1 eV too narrow in ionic ones.", "The remaining notes are on the crystal's structure and ground state.", "The gap in r²SCAN is typically 20 to 30% too narrow, by our tests.", "With spin–orbit coupling a gap in r²SCAN is usually too narrow, so it needn't be nearer the real one than the gap without.", "r²SCAN can choose the wrong magnetic order, or give one to a crystal that really has none."], "structure": {"cell": {"a": 4.044, "c": 4.265}, "sites": [["Gd", "1a", 0, 0, 0], ["H", "1c", "1/3", "2/3", 0], ["Te", "1f", "2/3", "1/3", 0.5]], "relaxed_in": "r²SCAN", "starting_structure": "a calculated one, made by putting other elements into a structure from the Materials Project or the Crystallography Open Database and relaxing it with the learned potential PET-OMat"}, "values": {"refractive_index_at_long_wavelengths": 3.02, "electronic_permittivity": 9.09, "refractive_index_at_589_nm": 3.42, "refractive_index_at_589_nm_by_polarisation": {"across c": 3.36, "along c": 3.53}, "birefringence_at_long_wavelengths": 0.158, "birefringence_at_589_nm": 0.172, "abbe_number": null, "onset_of_direct_absorption_at_1_per_μm_eV": 2.41, "onset_above_band_gap_eV": 0.05, "onset_of_direct_absorption_at_10_per_μm_eV": 2.87, "direct_absorption_at_589_nm_per_μm": 0, "efficiency_of_an_ideal_solar_cell_0.5_μm_thick_by_direct_absorption_percent": 14.2}, "ground_state": {"method": "r²SCAN", "program": "dft", "energy_above_hull_meV_per_atom": 0, "magnetic_order": "antiferromagnetic"}, "notes_on_the_results": {"notes": ["Every transition is moved up by 0.30 eV, which makes the least direct gap 2.36 eV, as in HSE06. That is also its band gap.", "The transition across r²SCAN's least direct gap is forbidden or nearly so: its Kane energy 2|p|²/m is under 0.01 eV. The first transition at that point whose mean Kane energy is 1 eV or more lies 0.08 eV higher.", "Some polarisation reaches 1 per μm at 2.38 eV, and at 2.68 eV all of them do, a spread of 0.31 eV. By axis, it is first reached at 2.38 eV across c and 2.68 eV along c.", "Up to 9 eV, the mean ε₂, smoothed by 0.1 eV, has peaks of 12 at 3.1 eV, 14 at 4.0 eV and 14 at 5.4 eV.", "The mean index rises by 0.4981 from 656 to 486 nm, for an Abbe number of 4.9, which doesn't count, since the crystal absorbs at or near those wavelengths.", "Sunlight (AM1.5G) offers 8.1 mA/cm² above the band gap of 2.36 eV, of which a film 500 nm thick on a mirror, with no reflection at its front, absorbs 7.5. With only the radiative loss of a perfect absorber with that gap, a film's efficiency would be 14.2%."]}, "run_times": {"this_property": ["HSE06 single point with band energies (6 atoms, 75 k-points, bands at 8 k-points, spin-polarised): 18 s on 16 vCPUs (AMD EPYC).", "PBEsol+U single point (6 atoms, 32 k-points, spin-polarised): 6 s on 4 vCPUs (AMD EPYC).", "HSE06 single point (6 atoms, 75 k-points, spin-polarised): 11 s on 16 vCPUs (AMD EPYC).", "r²SCAN single point with independent-particle optics (6 atoms, 405 k-points, 83 bands, k·p interpolation between the k-points, spin-polarised): 73 s on 4 vCPUs (AMD EPYC).", "r²SCAN single point with independent-particle optics (6 atoms, 405 k-points, 1 k-point for the optics, 35 empty bands, spin-polarised): 25 s on 4 vCPUs (AMD EPYC).", "Together these used 15 vCPU-minutes."]}}